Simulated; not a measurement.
{"fragment": "CH2CHC", "formula": "C3H3", "face": "PtSi(011)", "about": "Part of a network of reactions for the thermal atomic layer deposition of PtSi on itself. The slab was cut from the crystal at rev-vdW-DF2's lattice (a = 5.657, b = 3.626, c = 5.967 Å), and is 8.2 Å thick, with its lowest 50% of atoms held and Si outermost. In rev-vdW-DF2 it had the lowest surface energy of 37 endings of 9 low-index faces that aren't polar, each in its smallest cell, at chemical potentials midway between those of the film's equilibria with its two neighbouring solids. In rev-vdW-DF2's tests of this slab with Cl, CO and an adatom, a finer k-mesh than the energies' moved an energy of adsorption by up to 0.02 eV (1.4%), and more held layers by 0.11 eV (9.7%), where the percentages are of those energies' mean size.", "method": "Plane-wave PAW DFT. rev-vdW-DF2 made the structures and vibrations, from starts that learned potentials proposed, and r²SCAN+rVV10, optB88-vdW and RPBE are single points on those structures. optB88-vdW is close kin to rev-vdW-DF2, so their agreement shows little, and RPBE has no dispersion, so it binds large fragments too weakly. A star marks what is adsorbed. Each fragment is alone in its cell on a clean face, where a film that grows is crowded and rough. Energies are electronic, with no zero-point energy unless they say so. The slab is Pt48Si48, with its lowest 48 atoms held, in a cell of 1.58 nm² by 25 Å, with a dipole correction. Its k-mesh is 2×2 shifted for structures and 2×2 shifted for energies, which are extrapolated from a Gaussian smearing of 0.2 eV. Each energy had a search for lower electronic states. rev-vdW-DF2's also tested for a magnet, and the other methods have spin only where it found one. Free molecules and solids were relaxed in rev-vdW-DF2 too, in cells and meshes of their own, and each method has one cutoff for them and the slab. Atoms count as bonded within 1.22 times the sum of their covalent radii plus 0.1 Å, and hollows of different stacking aren't told apart. Wavenumbers are with the slab held still, so by the reduced mass the stretch of a bond to one of its atoms is too low, by up to about half where that atom is much the lighter.", "search": "The learned potential PET-MAD relaxed 112 starts, which were made by docking it at random sites. It then tried 64 changes to the lowest. Another learned potential relaxed 144 more starts. DFT relaxed 2 of the proposed structures.", "known_errors": ["Against 9 binding energies of H, O and small molecules on Ru, Rh and Ir, derived from measurements, the mean absolute error was 0.33 eV (29% of the mean size) in rev-vdW-DF2, 0.49 (43%) in r²SCAN+rVV10, 0.33 (29%) in optB88-vdW and 0.29 (25%) in RPBE. In rev-vdW-DF2, all of them were too strong. RPBE's error is mostly that of NH₃ and two alkanes, which it binds too weakly or not at all. In rev-vdW-DF2, 7 differences between them of over 0.2 eV (0.61 on average) were 25% off, and 100% had the right sign. So rev-vdW-DF2 missed our pass mark (0.2 eV and 25%, with differences under 50% off and 85% right in sign). Trends between faces are barely tested. No measured case had a halogen, a precursor or a large ligand, or was on Mo or a compound.", "A random 75 early fragments were searched again, about three times as hard and from another seed. In rev-vdW-DF2 that found a state over 0.1 eV lower (3% of a mean formation energy) in 6 of them, by at most 0.8 eV. The larger ones among them had had about 50 to 65 starts on PET-MAD, where later ones have 112."], "first_starts_that_became_something_else_on_PET-MAD": {"cyclo[CCH2CH]*": 1}, "formation_energy_eV": {"reaction": "3 CH4(g) → CH2CHC* + 4.5 H2(g)", "rev-vdW-DF2": 3.71, "r²SCAN+rVV10": 3.91, "optB88-vdW": 3.72, "RPBE": 4.5, "range": "0.79 eV, 20% of their mean size (0.20 eV without RPBE)", "signs": "agree"}, "in_rev-vdW-DF2": {"bonded": "C to 1 Pt and 1 Si; C to 1 Si", "bonds_to_the_slab_Å": {"C1–Si(s)": [1.8], "C1–Pt(s)": [2.23], "C4–Si(s)": [1.93]}, "own_bonds_Å": {"C1–C2": 1.34, "C2–H3": 1.1, "C2–C4": 1.49, "C4–H5": 1.11, "C4–H6": 1.1}, "bader_charge_e": -1.36, "bader_charges_e": {"C1": -0.91, "C2": 0.01, "H3": 0.05, "C4": -0.6, "H5": 0.06, "H6": 0.04}, "work_function_eV": {"clean": 5.07, "with_it": 4.75}, "d_band_centre_of_the_bonded_atoms_when_clean_eV": -3.52, "largest_move_of_a_slab_atom_Å": 0.1, "poses_and_their_eV_above_it_on_the_structures_mesh": [["C to 1 Pt and 1 Si; C to 1 Si", 0.0], ["C to 1 Pt and 1 Si; C to 1 Si", 0.06]], "structure_Å": "C1 0.00 0.00 1.07; C2 0.19 -0.93 2.03; H3 0.84 -0.68 2.88; C4 -0.23 -2.35 1.85; H5 -1.30 -2.52 2.04; H6 0.35 -3.04 2.49; Pt(s) -0.89 -0.48 -0.92; Si(s) 1.13 0.83 -0.06; Si(s) -0.10 -2.62 -0.05"}, "run_times": ["a search for a fragment's poses with the learned potential PET-MAD (102 atoms): 632 s on 16 vCPUs (AMD EPYC).", "relaxations with a learned potential, and not DFT (102 atoms): 19 s on one shared H100.", "rev-vdW-DF2 relaxation of a slab, 3 runs (96 to 102 atoms): 43 to 144 s each on 16 vCPUs (AMD EPYC).", "rev-vdW-DF2 single point on a slab, with a search for lower electronic states, 3 runs (96 to 102 atoms): 25 to 833 s each on 16 vCPUs (AMD EPYC, Intel Xeon).", "r²SCAN+rVV10 single point on a slab, with a search for lower electronic states, 2 runs (96 to 102 atoms): 137 to 180 s each on 16 vCPUs (AMD EPYC).", "optB88-vdW single point on a slab, with a search for lower electronic states, 2 runs (96 to 102 atoms): 42 to 47 s each on 16 vCPUs (AMD EPYC).", "RPBE single point on a slab, with a search for lower electronic states, 2 runs (96 to 102 atoms): 25 to 30 s each on 16 vCPUs (AMD EPYC).", "rev-vdW-DF2 force constants of an adsorbate by finite differences in the DFT code (102 atoms): 638 s on 16 vCPUs (AMD EPYC)."]}